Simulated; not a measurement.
{"formula": "MnPdCu6", "space_group": "P-6m2", "property": "Bader charges", "method": {"name": "r²SCAN, with Bader's analysis of the density", "program": "our DFT code", "known_error": "In our tests on over 100 crystals, our DFT code's and VASP's mean charges of an element differed by 0.01 e in the median, and by about 0.3 e at most, in perchlorates, where our DFT code's match a calculation with all the electrons."}, "notes": ["A Bader charge is not an oxidation state: in a salt it's usually smaller, and in an alloy it also counts how the atoms share the space.", "Our own script averages the atoms' charges, and gives any maximum of the density on a bond between two like atoms of a non-metal or metalloid to those atoms.", "Electrons between the atoms, as in an electride, count as an atom's unless the density has a maximum there.", "The remaining notes are on the crystal's structure and ground state.", "r²SCAN can give a metal moments that are too large, or that the real one lacks, and can choose the wrong order."], "caution": "The crystal's structure or ground state is in some doubt; see the notes after the results.", "structure": {"cell": {"a": 5.209, "c": 4.216}, "sites": [["Mn", "1a", 0, 0, 0], ["Pd", "1d", "1/3", "2/3", 0.5], ["Cu", "3j", 0.5035, 0.4965, 0], ["Cu", "3k", 0.8301, 0.1699, 0.5]], "relaxed_in": "r²SCAN", "starting_structure": "a calculated one from the Alexandria database"}, "values": {"mean_charges_e": {"Mn": 0.72, "Pd": -0.4, "Cu": -0.05}, "mean_basin_volumes_Å3": {"Mn": 11.4, "Pd": 15.7, "Cu": 12.0}}, "ground_state": {"method": "r²SCAN", "program": "our DFT code", "energy_above_hull_meV_per_atom": 97, "magnetic_order": "ferromagnetic", "kind_of_order_is_decided_in_this_method": false}, "notes_on_the_results": {"notes": ["The remaining notes are on the crystal's structure and ground state.", "The magnetic order is undecided, since the lowest states are too close to rank with confidence.", "A non-collinear magnetic order, of which none was calculated, is likely to be lower."]}, "run_times": {"this_property": ["Our DFT code, r²SCAN single point with Bader charges (8 atoms, 1,200 k-points, spin-polarised): 89 s on 4 vCPUs (AMD EPYC)."]}}